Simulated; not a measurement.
{"formula": "NbO2F", "space_group": "Amm2", "property": "spin–orbit splittings at the band edges", "method": {"name": "r²SCAN with spin–orbit coupling", "program": "dft", "known_error": "In our tests on 11 semiconductors with no atom heavier than tellurium, r²SCAN's split-off energies were typically 5% under the measured ones (in Carrier and Wei, arXiv:cond-mat/0403409), while its gaps are usually too narrow, and its spin splittings have had only one test against measurement (Sakano et al., arXiv:1205.3005)."}, "notes": ["The bands, and so the gap, were made self-consistent with spin–orbit coupling, with no atom moved.", "Coordinates of k are in the reciprocal axes of the conventional cell.", "The remaining notes are on the crystal's structure and ground state.", "The gap in r²SCAN is typically 20 to 30% too narrow, by our tests."], "structure": {"cell": {"a": 3.932, "b": 7.661, "c": 8.027}, "sites": [["Nb", "2a", 0, 0, 0], ["Nb", "2a", 0, 0, 0.4742], ["O", "2a", 0, 0, 0.2242], ["O", "2b", 0.5, 0, 0.4815], ["O", "4d", 0, 0.2449, 0.9686], ["F", "2a", 0, 0, 0.7271], ["F", "2b", 0.5, 0, 0.9612]], "relaxed_in": "r²SCAN", "starting_structure": "a calculated one from the Materials Project"}, "values": {"r²SCAN_gap_without_the_coupling_eV": 2.29, "r²SCAN_gap_with_the_coupling_eV": 2.28, "valence_top_at": "near k = (0.5, 0.5, 0.17)", "conduction_bottom_at": "Γ", "valence_spin_splitting_meV": 1, "conduction_spin_splitting_meV": 0, "conduction_spin_splitting_coefficient_α_eV_Å": 0.18}, "measured": ["Measured on NbO2F (alloy, Pm-3m): band gap 3.1 eV (diffuse reflectance).", "Measured on NbO2F (ReO3 type, Pm-3m): optical gap 3.1 eV (diffuse reflectance)."], "ground_state": {"method": "r²SCAN", "program": "dft", "energy_above_hull_meV_per_atom": 110, "magnetic_order": "none"}, "notes_on_the_results": {"notes": ["Without the coupling, neither edge is a threefold level that lies clear of the other bands, so no split-off energy is given.", "Spins at the valence edge: the band's two branches lie within 1 meV of each other. The edge is a valley away from the k-points at which time reversal makes them meet, so it has no linear coefficient.", "Spins at the conduction edge: the band's two branches lie within 1 meV of each other. Near Γ they part by 2αk, with a linear coefficient α of 0.18 eV Å along [0 1 0] and next to nothing across it. The spins keep mostly to one axis, along [1 0 0]. Their component along it makes up 97% of their squared length, with each direction of k weighted by its splitting squared. Rashba's pattern makes up 34% of the spins' squared length, with the same weights.", "The remaining notes are on the crystal's structure and ground state.", "The crystal lies 110 meV per atom above another structure of this formula, one from our own calculations in space group P3_121."]}, "run_times": {"this_property": ["r²SCAN+SOC single point with band energies (8 atoms, 72 k-points, with a search for the band edges over many further k-points): 11 s on 16 vCPUs (Intel Xeon)."]}}